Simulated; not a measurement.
{"formula": "MnSnVCl6", "space_group": "P-31c", "property": "magnetocrystalline anisotropy and orbital moments", "method": {"name": "r²SCAN with spin–orbit coupling, in the projected form, by second variation", "program": "dft", "known_error": "On insulators with first-row d³ or high-spin d⁵ ions in our tests, it missed the measured anisotropy by up to 0.35 meV per magnetic atom. On eight of those in the DFT code, second variation missed by up to 0.13 meV, which was half of that crystal's measured value, and gave the wrong sign for one with a tiny anisotropy. r²SCAN has no unique form for spins that can tilt. On 60 random magnets with small cells, in the DFT code but with older PAW data and coarser k-meshes, the spin–orbit part in its multicollinear form, which we trust less, differed from the projected form's by a median of 21%, and had the other sign for 6. In the projected form, second variation came within 10% of self-consistent runs for 56 of the 58 of those that had both."}, "notes": ["In the calculated order, spins are parallel out to 3.74 Å, and opposed in all of the Mn–V pairs at 6.07 Å and in none of the Mn–Mn pairs at 6.47 Å. The real crystal's pattern can be another.", "Spin–orbit coupling is added to the collinear state by second variation. In r²SCAN the spin moments within atomic spheres are Mn ±4.45, V ±2.46 μB. This calculation leaves out the U, so its moments and gap differ from the ground state's. The magnetic atoms are taken to be those of Mn and V. Without spin–orbit coupling, and on a rough k-mesh, the gap is about 2.0 eV.", "The anisotropy is for 0 K, and includes the dipolar energy. We haven't tested the orbital moments against measurements.", "The remaining notes are on the crystal's structure and ground state.", "In our tests on five chlorides and bromides, the gap in r²SCAN with a U was up to 1.5 eV too narrow.", "With spin–orbit coupling a gap in r²SCAN+U+rVV10 is usually too narrow, so it needn't be nearer the real one than the gap without.", "r²SCAN+U+rVV10 can choose the wrong magnetic order, or give one to a crystal that really has none."], "caution": "Some of these results are doubtful; see the notes after them.", "structure": {"cell": {"a": 6.471, "c": 12.145}, "sites": [["Mn", "2c", "1/3", "2/3", 0.25], ["Sn", "2b", 0, 0, 0], ["V", "2d", "2/3", "1/3", 0.25], ["Cl", "12i", 0.0047, 0.3638, 0.6332]], "relaxed_in": "r²SCAN+U+rVV10 (U = 1.7 eV on Mn and 1 eV on V)", "starting_structure": "a calculated one from the Alexandria database"}, "values": {"anisotropy_constant_MJ_per_m3": -0.12, "anisotropy_energy_meV_per_magnetic_atom": -0.082, "easy_plane_at_right_angles_to": "c", "direction_is_clear_of_the_known_error": false, "orbital_moments_μB": {"spins along c": {"Mn": 0.005, "V": -0.027}, "spins along [1 −1 0]": {"Mn": 0.005, "V": -0.027}}}, "ground_state": {"method": "r²SCAN+U+rVV10", "program": "dft", "energy_above_hull_meV_per_atom": 29, "magnetic_order": "antiferromagnetic"}, "notes_on_the_results": {"notes": ["The spins come out lying in the plane at right angles to c. Along c they cost 0.082 meV per magnetic atom more, so K = −0.119 MJ/m³. In our tests on insulators semilocal functionals have missed by as much as this K, so which direction is easiest is in some doubt.", "In meV per magnetic atom, the energy along [1 −1 0] less that along c is made of −0.007 from spin–orbit coupling in second variation and −0.075 from the dipolar fields between the atoms (without a sample's shape). Half the change in each element's spin–orbit energy is Mn +0.001, Sn −0.007, V −0.001, Cl +0.001. That splits what two elements cause together equally between them, and would add up to the first part if second order were exact.", "Orbital moments are means over a site's atoms, projected on orthogonalised (Löwdin) atomic orbitals, in second variation, and positive where parallel to the atom's spin.", "The dipolar part is summed over the spin density of the run without spin–orbit coupling. It leaves out each atom's field on itself, taking an atom to be all the points that lie nearest to it.", "In its projected form, r²SCAN sees the spin density only along the direction that is being tested, so a tilt of the spins away from that direction has no exchange field.", "The finest k-mesh has 256 points, with a smearing of 0.05 eV. The directions are compared by their free energies at that smearing. The PAW data and the cutoff, of 528 eV, are the defaults of the DFT code."]}, "run_times": {"this_property": ["r²SCAN single point (18 atoms, 32 k-points, spin-polarised): 16 s on 4 vCPUs (Intel Xeon).", "NumPy and SciPy, dipolar sum over the spin density: 16 s on 4 vCPUs (Intel Xeon).", "r²SCAN single point with force-theorem magnetic anisotropy, continued from the converged state, 2 runs (18 atoms, 32 k-points, spin-polarised): 43 s and 1.8 min (256-point k-mesh for the non-self-consistent bands) on 4 vCPUs (Intel Xeon).", "Together these used 12 vCPU-minutes."]}}